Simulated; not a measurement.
{"fragment": "HCOO", "formula": "CHO2", "covered_by": "CO*, 10 in the cell, or 9.1 a nm²", "face": "Ir(211)", "about": "Part of a network of reactions for the thermal atomic layer deposition of Ir on itself. The slab was cut from the crystal at rev-vdW-DF2's lattice (a = 3.859 Å), and is 8.5 Å thick, with its lowest 50% of atoms held. It has (111) terraces three atoms wide, between (100) steps. In rev-vdW-DF2's tests of this slab with Cl, CO and an adatom, a finer k-mesh than the energies' moved an energy of adsorption by up to 0.008 eV (0.4%), a wider cell (where the site was the same) by 0.009 eV (0.5%), and more held layers by 0.02 eV (1.2%), where the percentages are of those energies' mean size.", "method": "Plane-wave PAW DFT in our DFT code. rev-vdW-DF2 made the structures and vibrations, from starts that learned potentials proposed, and r²SCAN+rVV10, optB88-vdW and RPBE are single points on those structures. optB88-vdW is close kin to rev-vdW-DF2, so their agreement shows little. RPBE has no dispersion, so it binds large fragments too weakly, to the slab and to each other. A star marks what is adsorbed. Energies are electronic, with no zero-point energy unless they say so. PET-MAD ran with D3 dispersion. The slab is Ir72, with its lowest 36 atoms held, in a cell of 1.09 nm² by 25 Å, with a dipole correction. Its k-mesh is 2×2 shifted for structures and 3×3 shifted for energies, which are extrapolated from a Gaussian smearing of 0.2 eV. Each energy had a search for lower electronic states. rev-vdW-DF2's also tested for a magnet, and the other methods have spin only where it found one. In a bond or a structure the slab's atoms are marked (s) and the layer's (l), and z is from the slab's highest atom under the layer alone. Atoms count as bonded within 1.22 times the sum of their covalent radii plus 0.1 Å, and hollows of different stacking aren't told apart. Wavenumbers are with the slab held still, so by the reduced mass the stretch of a bond to one of its atoms is too low, by up to about half where that atom is much the lighter. The layer is held still too, so the stretch of a heavy atom's bond to one of its light atoms can be several times too low. The layer's copies are spectators, and whatever the equation names is added to them. Every structure has that same count, which stay whole on the slab but are arranged anew, and its energy is taken against the layer alone, as its own search arranged it, which needn't be the lowest way. What is added can squeeze the spectators into the rest of a small cell, which can cost more than on a wide face at this coverage. Only a metal atom that is added, bare or in a complex, may bond to spectators, and not if one of its ligands is their like. Any other bond to one counts as another species, and so as another step. Whether such a layer would form, or last at a process's temperature, isn't tested here.", "the_layer_alone_in_rev-vdW-DF2": {"copies_by_their_bonds": {"C to 1 Ir": 10}}, "known_errors": ["Against 9 binding energies of H, O and small molecules on Ru, Rh and Ir, derived from measurements, the mean absolute error was 0.33 eV (29% of the mean size) in rev-vdW-DF2, 0.49 (43%) in r²SCAN+rVV10, 0.33 (29%) in optB88-vdW and 0.29 (25%) in RPBE. In rev-vdW-DF2, all of them were too strong. RPBE's error is mostly that of NH₃ and two alkanes, which it binds too weakly or not at all. In rev-vdW-DF2, 7 differences between them of over 0.2 eV (0.61 on average) were 25% off, and 100% had the right sign. So rev-vdW-DF2 missed our pass mark (0.2 eV and 25%, with differences under 50% off and 85% right in sign). Trends between faces are barely tested. No measured case had a halogen, a precursor or a large ligand, or was on Mo or a compound.", "That check is of clean faces. Among spectators only two values were checked, water's binding among O on Ru and CO's barrier to burning among O on Rh (with 0.44 of a layer, against the measured 0.5), and the mean absolute error was 0.18 eV (20% of the mean size) in rev-vdW-DF2, 0.33 (37%) in r²SCAN+rVV10, 0.18 (21%) in optB88-vdW and 0.27 (30%) in RPBE. These are too few for a pass.", "A lower arrangement may exist. A fragment that is no step's reactant has seldom had such a start.", "Of 161 random states and tops on covered faces, a search twice as long from another seed found one lower by over 0.1 eV for 29 (18%), by 1.12 eV at most, and only a higher one for 25. It found one for 1 of the 2 that had none.", "In 14 random cases with no spin in the narrower cells, VASP's r²SCAN+rVV10 gave the saddles' heights over their two ends within 0.008 eV of this program's on average (1.0% of their mean size), and 0.04 eV at worst."], "search": "The learned potential PET-MAD relaxed 68 starts, and then 32 changes to the lowest. Another learned potential relaxed the lowest again. DFT relaxed 4 of the proposed structures.", "reaction": "2 H2O(g) + CH4(g) → HCOO* + 3.5 H2(g)", "its_energy_eV": {"covered": {"rev-vdW-DF2": 1.28, "r²SCAN+rVV10": 1.27, "optB88-vdW": 1.13, "RPBE": 2.71, "range": "1.58 eV, 99% of their mean size (0.15 eV without RPBE)", "signs": "agree"}, "clean": {"rev-vdW-DF2": 0.42, "r²SCAN+rVV10": 0.46, "optB88-vdW": 0.32, "RPBE": 1.18}}, "rise_from_the_clean_face_eV": {"rev-vdW-DF2": 0.86, "r²SCAN+rVV10": 0.81, "optB88-vdW": 0.81, "RPBE": 1.53, "range": "0.72 eV, 72% of their mean size (0.05 eV without RPBE)", "signs": "agree"}, "in_rev-vdW-DF2": {"bonded": "O to 1 Ir (×2)", "bonded_on_the_clean_face": "O to 1 Ir (×2)", "bonds_to_the_slab_Å": {"O1–Ir(s)": [2.11], "O4–Ir(s)": [2.11]}, "own_bonds_Å": {"O1–C2": 1.27, "C2–H3": 1.11, "C2–O4": 1.27}, "bader_charge_e": -0.47, "bader_charges_e": {"O1": -1.08, "C2": 1.56, "H3": 0.12, "O4": -1.08}, "work_function_eV": {"the_layer_alone": 6.43, "with_it": 6.24}, "wavenumbers_cm-1": "125 162 176 328 350 373 760 960 1299 1314 1494 2971", "to_the_nearest_spectators_Å": ["O4–C(l) 2.80", "O1–C(l) 2.81", "C2–C(l) 3.39"], "structure_Å": "O1 0.00 0.00 1.21; C2 0.76 -0.87 1.73; H3 0.52 -1.16 2.78; O4 1.76 -1.44 1.21; Ir(s) 0.28 0.66 -0.78; Ir(s) 2.35 -1.03 -0.78; C(l) 4.05 -3.06 1.16; C(l) -2.07 1.90 1.15; C(l) 2.90 1.76 1.83"}, "run_times": ["a search for a fragment's layers with the learned potential PET-MAD (116 atoms): 2,679 s on 16 vCPUs (AMD EPYC).", "anneals by molecular dynamics, and relaxations with a learned potential, and not DFT (92 atoms): 145 s on one shared H100.", "relaxations with a learned potential, and not DFT, 2 runs (92 to 96 atoms): 2 s each on one shared H100.", "rev-vdW-DF2 relaxation of a slab in our DFT code, 9 runs (92 to 96 atoms): 121 to 552 s each on 16 vCPUs (AMD EPYC, Intel Xeon).", "rev-vdW-DF2 single point on a slab in our DFT code, with a search for lower electronic states, 3 runs (92 to 96 atoms): 45 to 1,050 s each on 16 vCPUs (AMD EPYC, Intel Xeon).", "a search for a fragment's poses with the learned potential PET-MAD (76 atoms): 545 s on 16 vCPUs (Intel Xeon).", "a search for a fragment's poses among spectators with the learned potential PET-MAD (96 atoms): 359 s on 16 vCPUs (AMD EPYC).", "r²SCAN+rVV10 single point on a slab in our DFT code, with a search for lower electronic states, 2 runs (92 to 96 atoms): 243 to 739 s each on 16 vCPUs (AMD EPYC, Intel Xeon).", "optB88-vdW single point on a slab in our DFT code, with a search for lower electronic states, 2 runs (92 to 96 atoms): 72 to 214 s each on 16 vCPUs (AMD EPYC, Intel Xeon).", "RPBE single point on a slab in our DFT code, with a search for lower electronic states, 2 runs (92 to 96 atoms): 74 to 126 s each on 16 vCPUs (AMD EPYC, Intel Xeon).", "rev-vdW-DF2 force constants of an adsorbate by finite differences in our DFT code (96 atoms): 723 s on 16 vCPUs (Intel Xeon)."]}